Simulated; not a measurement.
{"material": "Ti3SiC2", "space_group": "P6_3/mmc (194)", "method": "Plane-wave PAW DFT in our DFT code, on a perfect, fully ordered crystal, which may really be disordered, or stable only at another pressure or temperature. The main method, r²SCAN, relaxed it at 0 K within its space group, and searched its primitive cell for a lower electronic or magnetic state. Its Fermi surface is in r²SCAN, PBEsol, LAK (the meta-GGA of Lebeda, Aschebrock and Kümmel) and HSE06, all from that structure and any moments, with no further search. Spin–orbit coupling is left out unless it's named. The interpolated bands were cut into sheets at a row of energies, for a thermal mean at 295 K, and Chambers's formula was summed over the electrons' semiclassical orbits on them, without magnetic breakdown. Except in any section on phonons, the scattering isn't calculated. Every state is assumed to have either the same mean free path λ or the same relaxation time, whose size then cancels from the weak-field Hall coefficient.", "definitions": "The Hall tensor R is that of E = (R B) × J, and is negative for electrons. Its mean is a third of its trace. The Hall density is 1/|eR|, from that mean, and counts the carriers only for a single round pocket. ρλ is the resistivity times an equal path, and its mean is that of the mean conductivity. The Hall mobility is the size of the mean R over the mean resistivity, so in an anisotropic metal it mixes directions. It's left out where the anisotropy is extreme, or puts it above the mobility for every choice of axes. The ballistic conductance is per area of the named plane. x lies along a, y in the plane of a and b, and z at right angles to both.", "tests": "Our tests, as shares of a Hall tensor's largest component (or of 0.5e-10 m³/C, if that is more), for assumed scattering: in the main method, finer meshes and sheets moved about 4,000 metals' tensors at 0 K by a median 0.3%, about one in 100 by over 10%, and the worst by 56%. Our own sum over the triangles stands in for the orbits where the usual sheets failed, where ρλ differs over tenfold between directions, or where the tensors at 0 and 295 K lie very far apart. In PBEsol, VASP with BoltzTraP2 repeated 131 cells of up to 8 atoms within a median 2.5% for equal paths and 5% for equal times, though a tenth were over about 20% off, and the worst 73%. The finer settings moved the mean transverse magnetoresistance at 100 T nm by a median 0.3% of itself and up to 20%, where it's over 0.001%. HSE06's k-mesh is twice as coarse as the others', and neither it nor the phonons' meshes were tested.", "lab_check": "Our Hall coefficients missed their lab check, which was fixed beforehand for equal paths. In 15 nonmagnetic compounds at room temperature, two of them silicides and none an aluminide, the main method's differed from the measured ones by a median 59%, with one sign wrong, and 5 of 14 elements' signs were wrong too. For equal times the compounds' differed by 57%, with no sign wrong. With the phonons' own scattering they differed by 39%, with no sign wrong, in the 14 that gave a value. Most of the measurements are of films or were read off figures, and three doubtful ones were left out. Other studies of three of our worst misses, which we looked for only afterwards, differ from those used by up to tenfold and lie nearer to ours, so these figures may overstate our errors up to twofold.", "series": ["Crystals in P6_3/mmc with 4 C, 2+4 Ti and 2 X in the primitive cell: Hall coefficients"], "with_the_phonons'_scattering": "Its phonons weren't calculated, so its stability is unchecked too.", "Hall_coefficient_at_295_K_for_assumed_scattering_1e-10_m3_C": {"r²SCAN": {"equal_mean_free_paths": {"field along a": -3.19, "field along c": 2.11, "mean": -1.42}, "equal_relaxation_times": {"field along a": -7.09, "field along c": 0.436, "mean": -4.58}}, "PBEsol": {"equal_mean_free_paths": {"field along a": -3.37, "field along c": 2.42, "mean": -1.44}, "equal_relaxation_times": {"field along a": -7.33, "field along c": 0.414, "mean": -4.75}}, "LAK": {"equal_mean_free_paths": {"field along a": -3.09, "field along c": 1.73, "mean": -1.48}, "equal_relaxation_times": {"field along a": -6.96, "field along c": 0.424, "mean": -4.5}}, "HSE06": {"equal_mean_free_paths": {"field along a": -2.79, "field along c": 1.3, "mean": -1.42}, "equal_relaxation_times": {"field along a": -6.48, "field along c": 0.503, "mean": -4.16}}}, "its_mean_for_equal_paths": {"sign": "All 4 methods with a value have it negative, though they share that assumption.", "range_across_methods_1e-10_m3_C": 0.06, "as_percent_of_their_mean_size": 4.2}, "from_that_mean": {"r²SCAN": {"sign": "as of electrons", "Hall_density_1e22_per_cm3": 4.39, "Hall_density_per_atom": 0.527, "Hall_mobility_for_each_nm_of_path_cm2_V_s": 0.946}, "PBEsol": {"sign": "as of electrons", "Hall_density_1e22_per_cm3": 4.34, "Hall_density_per_atom": 0.52, "Hall_mobility_for_each_nm_of_path_cm2_V_s": 0.93}, "LAK": {"sign": "as of electrons", "Hall_density_1e22_per_cm3": 4.21, "Hall_density_per_atom": 0.505, "Hall_mobility_for_each_nm_of_path_cm2_V_s": 0.999}, "HSE06": {"sign": "as of electrons", "Hall_density_1e22_per_cm3": 4.38, "Hall_density_per_atom": 0.526, "Hall_mobility_for_each_nm_of_path_cm2_V_s": 0.957}}, "by_band_in_r²SCAN_for_equal_paths": {"about": "The bands near the Fermi level, upwards in energy, but for those with next to no part. Two that a screw axis sticks together on a face of the zone count as one.", "bands": [{"percent_of_the_conductivity": 15.3, "part_of_the_mean_Hall_coefficient_1e-10_m3_C": 0.59}, {"percent_of_the_conductivity": 23.6, "part_of_the_mean_Hall_coefficient_1e-10_m3_C": 0.88}, {"percent_of_the_conductivity": 61.1, "part_of_the_mean_Hall_coefficient_1e-10_m3_C": -2.89}]}, "magnetoresistance": {"about": "The rise of the resistivity in a field, in % and to no finer than 0.001, for equal paths. It depends only on the field times the path. A mean is over fields and currents along x, y and z. These values have no lab check.", "transverse_mean": {"r²SCAN": {"100 T nm": 0.99, "1000 T nm": 19.0}, "PBEsol": {"100 T nm": 1.0, "1000 T nm": 20.0}, "LAK": {"100 T nm": 0.99, "1000 T nm": 20.0}, "HSE06": {"100 T nm": 0.94, "1000 T nm": 19.0}}, "longitudinal_mean": {"r²SCAN": {"100 T nm": 0.35, "1000 T nm": 5.2}, "PBEsol": {"100 T nm": 0.38, "1000 T nm": 5.4}, "LAK": {"100 T nm": 0.33, "1000 T nm": 5.2}, "HSE06": {"100 T nm": 0.3, "1000 T nm": 4.7}}, "in_r²SCAN_at_100_T_nm": {"field along x": {"current along x": 0.41, "current along y": 0.69, "current along z": 0.8}, "field along y": {"current along x": 0.7, "current along y": 0.39, "current along z": 0.8}, "field along z": {"current along x": 1.5, "current along y": 1.5, "current along z": 0.25}}}, "Fermi_surface": {"r²SCAN": {"rho_lambda_1e-16_ohm_m2": {"along a": 15.4, "along c": 14.3, "mean": 15.0}, "mean_speed_1e5_m_s": 5.64, "ballistic_conductance_1e15_S_m2": {"(0001)": 0.473, "(10-10)": 0.468, "(11-20)": 0.471, "(10-11)": 0.479}}, "PBEsol": {"rho_lambda_1e-16_ohm_m2": {"along a": 15.7, "along c": 15.0, "mean": 15.5}, "mean_speed_1e5_m_s": 5.37, "ballistic_conductance_1e15_S_m2": {"(0001)": 0.45, "(10-10)": 0.458, "(11-20)": 0.459, "(10-11)": 0.467}}, "LAK": {"rho_lambda_1e-16_ohm_m2": {"along a": 15.3, "along c": 14.0, "mean": 14.8}, "mean_speed_1e5_m_s": 5.8, "ballistic_conductance_1e15_S_m2": {"(0001)": 0.482, "(10-10)": 0.472, "(11-20)": 0.475, "(10-11)": 0.482}}, "HSE06": {"rho_lambda_1e-16_ohm_m2": {"along a": 15.3, "along c": 14.1, "mean": 14.9}, "mean_speed_1e5_m_s": 6.74, "ballistic_conductance_1e15_S_m2": {"(0001)": 0.481, "(10-10)": 0.472, "(11-20)": 0.474, "(10-11)": 0.482}}}, "at_0_K": {"Hall_coefficient_1e-10_m3_C": {"r²SCAN": {"equal_mean_free_paths": {"field along a": -3.01, "field along c": 4.18, "mean": -0.614}, "equal_relaxation_times": {"field along a": -7.16, "field along c": 0.708, "mean": -4.53}}}, "largest_change_of_a_component_with_finer_meshes_and_sheets_in_r²SCAN": {"equal_mean_free_paths": {"1e-10_m3_C": 0.001, "percent_of_the_largest_component": 0.0}, "equal_relaxation_times": {"1e-10_m3_C": 0.011, "percent_of_the_largest_component": 0.1}}}, "copper_calculated_likewise": {"Hall_coefficient_at_295_K_1e-10_m3_C": {"with_the_phonons'_scattering": {"r²SCAN": -0.399, "PBEsol": -0.389, "RPBE": -0.477}, "equal_mean_free_paths": {"r²SCAN": -0.357, "PBEsol": -0.358, "LAK": -0.35, "HSE06": -0.375}, "equal_relaxation_times": {"r²SCAN": -0.452, "PBEsol": -0.453, "LAK": -0.444, "HSE06": -0.472}}, "transverse_magnetoresistance_at_100_T_nm_percent": {"r²SCAN": 0.027, "PBEsol": 0.027, "LAK": 0.027, "HSE06": 0.028}}, "structure_in_r²SCAN": {"conventional_cell": {"lengths_A": [3.0669, 3.0669, 17.6801], "angles_deg": [90.0, 90.0, 120.0]}, "primitive_vectors_A": [[3.0669, 0.0, 0.0], [-1.5335, 2.656, 0.0], [0.0, 0.0, 17.6801]], "fractional_sites": [["Ti", 0.6667, 0.3333, 0.3649], ["Ti", 0.3333, 0.6667, 0.8649], ["Ti", 0.3333, 0.6667, 0.6351], ["Ti", 0.6667, 0.3333, 0.1351], ["Ti", 0.0, 0.0, 0.5], ["Ti", 0.0, 0.0, 0.0], ["Si", 0.0, 0.0, 0.75], ["Si", 0.0, 0.0, 0.25], ["C", 0.3333, 0.6667, 0.4275], ["C", 0.6667, 0.3333, 0.9275], ["C", 0.3333, 0.6667, 0.0725], ["C", 0.6667, 0.3333, 0.5725]]}, "run_times": ["r²SCAN relaxation of the crystal, with a search for lower electronic states, in our DFT code (12 atoms): 61 s on 32 vCPUs (AMD EPYC).", "r²SCAN Fermi sheets at 295 K, with their orbits in a magnetic field, in our DFT code (12 atoms): 95 s on 16 vCPUs (AMD EPYC).", "r²SCAN Fermi sheets at 0 K, with their orbits in a magnetic field, in our DFT code, 2 runs (12 atoms): 39 to 46 s each on 16 vCPUs (AMD EPYC, Intel Xeon).", "PBEsol Fermi sheets at 295 K, with their orbits in a magnetic field, in our DFT code (12 atoms): 90 s on 16 vCPUs (Intel Xeon).", "LAK Fermi sheets at 295 K, with their orbits in a magnetic field, in our DFT code (12 atoms): 87 s on 16 vCPUs (AMD EPYC).", "HSE06 Fermi sheets at 295 K, with their orbits in a magnetic field, in our DFT code (12 atoms): 156 s on 16 vCPUs (Intel Xeon)."]}